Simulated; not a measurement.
{"formula": "AgZn2GaTe4", "space_group": "I-42m", "property": "electronic permittivity and Born charges", "method": {"name": "HSE06 perturbation theory, with the ions held, on the structure from r²SCAN+rVV10", "program": "dft", "known_error": "In our tests of HSE06 on 19 crystals without moments, the electronic permittivity was typically 2% from the measured one, and at worst 35% too low."}, "notes": ["Those differ slightly, which adds to the error of any difference between the runs, and can by itself fail a check.", "The indices and the reflectance, at normal incidence, hold well below the gap and above the vibrations, and the polarisability is by Clausius and Mossotti's relation. A single permittivity is a mean over directions, and the single index and the reflectance follow from the mean electronic permittivity. The principal indices are listed lowest first, and the birefringence is their spread.", "Tensors have x along a and y in the plane of a and b, and a Born tensor is that of the atom at its site's listed position, with a row for each direction of the field.", "The structure's stability wasn't tested in HSE06.", "The values leave out spin–orbit coupling.", "The remaining notes are on the crystal's structure and ground state.", "r²SCAN+rVV10 puts Cu's and Ag's filled d levels too high, so such a compound's gap is typically 0.6 to 1.1 eV too narrow, and can close.", "With spin–orbit coupling a gap in r²SCAN+rVV10 is usually too narrow, so it needn't be nearer the real one than the gap without."], "caution": "Some of these results are doubtful; see the notes after them.", "values": {"electronic_permittivity": 8.01, "refractive_index": 2.83, "principal_refractive_indices": [2.829, 2.829, 2.832], "birefringence": 0.003, "reflectance_below_the_gap": 0.228, "electronic_polarisability_Å3_per_formula_unit": 38.9, "electronic_permittivity_tensor": [[8.0, 0, 0], [0, 8.0, 0], [0, 0, 8.02]], "born_charges_e": [{"site": "Ag", "mean": 0.97, "tensor": [[1.01, 0, 0], [0, 1.01, 0], [0, 0, 0.9]]}, {"site": "Zn", "mean": 2.08, "tensor": [[2.14, 0.21, 0], [-0.21, 2.14, 0], [0, 0, 1.96]]}, {"site": "Ga", "mean": 2.56, "tensor": [[2.42, 0, 0], [0, 2.42, 0], [0, 0, 2.84]]}, {"site": "Te", "mean": -1.92, "tensor": [[-1.93, 0.16, 0.31], [0.16, -1.93, 0.31], [0.2, 0.2, -1.92]]}]}, "structure": {"cell": {"a": 6.201, "c": 12.104}, "sites": [["Ag", "2a", 0, 0, 0], ["Zn", "4d", 0, 0.5, 0.25], ["Ga", "2b", 0, 0, 0.5], ["Te", "8i", 0.2411, 0.2411, 0.3717]], "relaxed_in": "r²SCAN+rVV10", "starting_structure": "a guess, made by putting other elements into a structure that a learned potential had relaxed, and scaling its cell"}, "ground_state": {"method": "r²SCAN+rVV10", "program": "dft", "energy_above_hull_meV_per_atom": 5, "magnetic_order": "none"}, "notes_on_the_results": {"notes": ["The field's first k-mesh was too coarse, so HSE06's response is from a finer one.", "Where the gap without exact exchange is narrow or closed, as it is here, HSE06's electronic permittivity can be far off."]}, "run_times": {"this_property": ["HSE06 single point (8 atoms, 32 k-points): 16 s on 16 vCPUs (AMD EPYC).", "HSE06 DFPT permittivity and Born charges with their ground state (8 atoms, 32 k-points): 11 min on 16 vCPUs (AMD EPYC).", "r²SCAN DFPT permittivity and Born charges with their ground state (8 atoms, 32 k-points): 2.2 min on 4 vCPUs (AMD EPYC).", "r²SCAN DFPT permittivity and Born charges with their ground state (8 atoms, 5×5×5 k-mesh, further k-points of its own for the field's response): 54 s on 16 vCPUs (AMD EPYC).", "HSE06 DFPT permittivity and Born charges with their ground state (8 atoms, 147 k-points, further k-points of its own for the field's response): 3.8 min on 32 vCPUs (AMD EPYC).", "Together these used 5.5 vCPU-hours."]}}